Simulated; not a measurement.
{"formula": "Re0.5Hf0.5", "space_group": "P6_3/mmc", "property": "random alloy", "of": {"alloy": "Re1-xHfx", "x": 0.5}, "method": {"name": "r²SCAN on a special quasirandom cell of 60 atoms, at 0 K and without the entropy of mixing", "program": "The DFT code, and icet 4.0 for the arrangement", "known_error": "In our tests on six alloys of two metals, the mixing energy missed the measured or fitted one by 17 meV per atom on average, and by 48 in Cu–Au."}, "notes": ["Neither end member was found to have moments, and the cell was calculated without spin.", "The distances are means over each shared site's 12 nearest atoms in the structure that is given, and leave out any bond that the cell has formed since.", "The formation energy is relative to hcp Hf and hcp Re."], "caution": "Some of these results are doubtful; see the notes after them.", "structure": {"cell": {"a": 2.988, "c": 4.629}, "sites": [[{"Re": 0.5, "Hf": 0.5}, "2c", "1/3", "2/3", 0.25]], "relaxed_in": "r²SCAN", "starting_structure": "one between the relaxed Re and Hf, both begun in the structure of Re, which is a measured one from the Crystallography Open Database"}, "values": {"mixing_energy_meV_per_atom": -104.7, "interaction_parameter_eV_per_shared_site": -0.419, "formation_energy_eV_per_atom": -0.105, "density_g_per_cm3": 17.27, "volume_Å3_per_atom": 17.54, "volume_above_vegards_law_percent": -2.0, "mean_lengths_of_the_given_structures_bonds_Å": {"Re–Re": 2.93, "Re–Hf": 2.97, "Hf–Hf": 3.06}}, "ground_state": {"method": "r²SCAN", "program": "dft", "energy_above_hull_meV_per_atom": 250}, "notes_on_the_results": {"notes": ["The cell didn't keep the structure that is given, since the atoms of one kind of site moved 0.43 Å together, its atoms lie 0.41 Å (rms) from their sites and it was strained by 11%, so its values are those of a distorted form.", "Among measured and predicted phases the hull is of HfRe2 (P6_3/mmc) and Hf3Re (Immm), and lies 355 meV per atom below the end members in this structure, from which the mixing energy is taken.", "The mixing energy takes the end members on the cell's own k-points, and would be −104.6 meV per atom with them on their usual meshes. In our tests on small cells of metals, the k-points left errors of up to 4 meV per atom in the mixing energy.", "The structure is the supercell's average, in Re's symmetry, and the atoms lie up to 0.60 Å from its sites. A learned potential took the relaxation's first steps, and DFT finished it.", "Another structure of this formula, one built by analogy with a form of HfMn, in space group Fd-3m, lies 238 meV per atom below the crystal. That structure has a formation energy of −0.342 eV per atom and 18.7 Å³ per atom, and is listed with 24 atoms in its primitive cell. On its own mesh of k-points, that structure's gap is zero in r²SCAN."]}, "run_times": {"this_property": ["r²SCAN single point, 8 runs (2 atoms): from 1 s (2,250 k-points, light settings) to 34 s (3,000 k-points) on 4 vCPUs (AMD EPYC), summing to 73 s.", "r²SCAN single point (60 atoms, 100 k-points): 67 min on 16 vCPUs (Intel Xeon).", "r²SCAN relaxation, 4 runs (2 atoms): from 8 s (3,564 k-points, 4 steps) to 27 s (5,733 k-points, 4 steps) on 4 vCPUs (AMD EPYC), summing to 75 s.", "r²SCAN relaxation (60 atoms, 48 k-points, 6 steps): 66 min on 16 vCPUs (AMD EPYC).", "r²SCAN single point with band energies, 2 runs (2 atoms): 8 s (1,152 k-points, bands at 356 k-points) and 10 s (1,764 k-points, bands at 502 k-points) on 4 vCPUs.", "r²SCAN single point with density of states (2 atoms, 5,733 k-points): 4 s on 4 vCPUs (AMD EPYC).", "r²SCAN+SOC single point with density of states (2 atoms, 5,733 k-points): 13 s on 16 vCPUs (AMD EPYC).", "The learned potential PET-MAD, first guess at the structure, which DFT may not use (2 atoms): 12 s on 4 vCPUs (Intel Xeon).", "The learned potential PET-MAD, relaxations of the shaken end members, with the choice of their supercell (60 atoms): 30 s on 4 vCPUs (Intel Xeon).", "icet and the learned potential PET-MAD, search for a special quasirandom structure, and its relaxation to start DFT from (60 atoms): 40 s on 4 vCPUs (Intel Xeon).", "Together these used 36 vCPU-hours.", "Of these, the runs added for a random alloy's supercell used 36 vCPU-hours.", "Its runs, timed or not, include those on its pure end members."]}}